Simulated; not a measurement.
{"formula": "K3PdF6", "space_group": "P2_1/c", "property": "a calculation that gave no result", "of": {"calculation": "magnetocrystalline anisotropy", "settings": {"functional": "r2SCAN", "self-consistent": false}}, "method": {"name": "magnetocrystalline anisotropy, for the crystal as relaxed in r²SCAN", "program": "dft"}, "notes": ["The remaining notes are on the crystal's structure and ground state.", "r²SCAN can choose the wrong magnetic order, or give one to a crystal that really has none."], "caution": "The crystal's structure or ground state is in some doubt; see the notes after the results.", "structure": {"cell": {"a": 6.11, "b": 6.499, "c": 10.524, "beta": 125.08}, "sites": [["K", "2a", 0, 0, 0], ["K", "4e", 0.2257, 0.0601, 0.7478], ["Pd", "2d", 0.5, 0, 0.5], ["F", "4e", 0.1997, 0.1716, 0.461], ["F", "4e", 0.2476, 0.7275, 0.4271], ["F", "4e", 0.3901, 0.0483, 0.2869]], "relaxed_in": "r²SCAN", "starting_structure": "a calculated one from the Alexandria database"}, "ground_state": {"method": "r²SCAN", "program": "dft", "energy_above_hull_meV_per_atom": 8, "magnetic_order": "ferromagnetic", "kind_of_order_is_decided_in_this_method": false}, "notes_on_the_results": {"notes": ["The anisotropy is not settled, since second variation couldn't be solved, and self-consistent runs alone aren't made for an order of so low a symmetry. The finest k-mesh has 36 points, with a smearing of 0.05 eV.", "The remaining notes are on the crystal's structure and ground state.", "The magnetic order is undecided, since the lowest states are too close to rank with confidence.", "The gap depends on the order: in r²SCAN and on the same k-points, another state, with opposed spins and no net moment, has a gap that is 0.10 eV wider.", "Without a U, the gap in r²SCAN of a compound with moments on an open d shell can be several times too narrow."]}, "run_times": {"this_calculation": ["r²SCAN single point with force-theorem magnetic anisotropy, stopped by an error (20 atoms, 36 k-points, spin-polarised): 37 s on 16 vCPUs (Intel Xeon).", "r²SCAN single point (20 atoms, 36 k-points, spin-polarised): 61 s on 4 vCPUs (Intel Xeon).", "pymatgen, Ewald sums of magnetic dipoles: 1 s on 4 vCPUs (AMD EPYC).", "Together these used 14 vCPU-minutes."]}}